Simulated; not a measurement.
{"formula": "BaHfN2", "space_group": "P4/nmm", "property": "surface energy and band edges", "of": {"face": "(1 0 0)", "termination": "BaHfN2, with BaHfN2 at 2.07 Å beneath it as cut"}, "method": {"name": "r²SCAN on a slab, with HSE06 for the band edges that are marked so", "program": "dft", "known_error": "In our tests on ten faces, ionisation energies were on average 0.4 eV off in HSE06 and 0.8 in r²SCAN, and up to 1.1 and 1.7 too low (MgO), and seven faces' affinities 0.3 and 0.4 eV off on average, and up to 0.9 and 1.2; the surface energy is untested."}, "notes": ["The cut breaks 11.5 Ba–N (2.93 Å) and 5.8 Hf–N (2.19 Å) bonds per nm², for the two new faces together.", "The slab is bare and stoichiometric. A learned potential (PET-OMat) chose its cut and starting positions, from which r²SCAN relaxed it, with its middle held. A reconstruction may have been missed.", "The values leave out spin–orbit coupling.", "The remaining notes are on the crystal's structure and ground state.", "The gap in r²SCAN is typically 20 to 30% too narrow, by our tests."], "caution": "Some of these results are doubtful; see the notes after them.", "structure": {"origin_choice": 2, "cell": {"a": 4.132, "c": 8.394}, "sites": [["Ba", "2c", 0.25, 0.25, 0.3486], ["Hf", "2c", 0.25, 0.25, 0.9145], ["N", "2a", 0.75, 0.25, 0], ["N", "2c", 0.25, 0.25, 0.679]], "relaxed_in": "r²SCAN", "starting_structure": "a calculated one from the Materials Project", "slab": {"atoms": 40, "thickness_A": 20.7, "surface_cell": {"a": 4.13, "b": 8.39, "gamma": 90.0}}}, "values": {"surface_energy_J_per_m2": 1.17, "ionisation_energy_eV": 2.93, "electron_affinity_eV": 1.25, "ionisation_energy_hse06_eV": 3.26, "electron_affinity_hse06_eV": 0.98, "gap_at_face_eV": 1.67, "tensile_surface_stress_averaged_over_directions_N_per_m": 1.5, "outer_atoms_move_out_from_slab_middle_A": {"Ba": -0.06, "Hf": -0.12, "N": {"least": -0.43, "greatest": -0.03}}}, "ground_state": {"method": "r²SCAN", "program": "dft", "energy_above_hull_meV_per_atom": 0, "magnetic_order": "none"}, "notes_on_the_results": {"notes": ["The surface stress isn't converged with thickness: a thinner slab gives 1.2 N/m."]}, "run_times": {"this_property": ["The learned potential PET-OMat, first guess at the structure, which DFT may not use (8 atoms): 11 s on 4 vCPUs (Intel Xeon).", "The learned potential PET-OMat, screening and relaxations of candidate slabs, 3 runs (at most 128 atoms): from 26 s (1 face) to 2.2 min (13 faces) on 16 vCPUs (AMD EPYC), summing to 3.5 min.", "r²SCAN relaxation in a fixed cell (16 atoms, 16 k-points, cell with vacuum, 4 steps): 11 s on 4 vCPUs (Intel Xeon 6975P-C).", "r²SCAN relaxation in a fixed cell, 5 runs (cell with vacuum): from 10 s (24 atoms, 16 k-points, 2 steps) to 34 s (40 atoms, 8 k-points, 8 steps) on 16 vCPUs (AMD EPYC), summing to 1.9 min.", "r²SCAN single point, 10 runs: from 8 s (8 atoms, 75 k-points) to 39 s (24 atoms, 15 k-points, cell with vacuum) on 4 vCPUs, summing to 3.4 min.", "r²SCAN single point, 2 runs (40 atoms, 15 k-points, cell with vacuum): 17 to 21 s each on 16 vCPUs (AMD EPYC).", "r²SCAN single point with band energies, 3 runs (cell with vacuum): from 19 s (24 atoms, 25 k-points, bands at 23 k-points) to 36 s (40 atoms, 15 k-points, bands at 21 k-points) on 16 vCPUs (AMD EPYC), summing to 89 s.", "r²SCAN single point with band energies, 2 runs (8 atoms, bands at 1 k-point): 8 s (75 k-points) and 9 s (64 k-points) on 4 vCPUs (AMD EPYC).", "HSE06 single point with band energies (8 atoms, 64 k-points, bands at 1 k-point): 13 s on 16 vCPUs (AMD EPYC).", "HSE06 single point, 3 runs (cell with vacuum): from 39 s (16 atoms, 9 k-points) to 4.1 min (24 atoms, 6 k-points) on 16 vCPUs (AMD EPYC), summing to 8.0 min.", "Together these used 4.4 vCPU-hours.", "These runs were for 3 cuts of its faces together."]}}